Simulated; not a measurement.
{"formula": "Mg2Sn3O8", "space_group": "P6_3mc", "property": "effective masses", "method": {"name": "r²SCAN without spin–orbit coupling or phonons, as the bare bands' conductivity masses, averaged over each edge's carriers at 300 K", "program": "The DFT code and BoltzTraP2 26.3.1", "known_error": "We have no test on bands as narrow as its holes', whose masses depend strongly on the functional, and whose real carriers often hop as small polarons, while in our tests the electrons' masses of 12 semiconductors were 8% off HSE06's."}, "notes": ["A carrier's mass is the harmonic mean over directions.", "The distance to the next band is the least at one k-point, among the states within 0.1 eV of the edge.", "The remaining notes are on the crystal's structure and ground state.", "The gap in r²SCAN is typically 20 to 30% too narrow, by our tests."], "caution": "The crystal's structure or ground state is in some doubt; see the notes after the results.", "values": {"electron_mass_mₑ": 0.31, "electron_masses_by_direction_mₑ": {"in the ab plane": 0.29, "along c": 0.36}, "electron_density_of_states_mass_mₑ": 0.31, "effective_density_of_conduction_states_at_300_K_per_cm3": 4.3e+18, "conduction_bottom_at": "Γ", "distance_to_the_next_conduction_band_eV": 1.6, "hole_mass_mₑ": 6.2, "hole_masses_by_direction_mₑ": {"in the ab plane": 11, "along c": 3.2}, "hole_density_of_states_mass_mₑ": 9.7, "effective_density_of_valence_states_at_300_K_per_cm3": 7.6e+20, "valence_top_at": "Γ", "distance_to_the_next_valence_band_eV": 0.0}, "structure": {"cell": {"a": 6.245, "c": 9.33}, "sites": [["Mg", "2b", "1/3", "2/3", 0], ["Mg", "2b", "1/3", "2/3", 0.3733], ["Sn", "6c", 0.1644, 0.8356, 0.6597], ["O", "2a", 0, 0, 0.0455], ["O", "2b", "1/3", "2/3", 0.7798], ["O", "6c", 0.1692, 0.8308, 0.2618], ["O", "6c", 0.4817, 0.5183, 0.5326]], "relaxed_in": "r²SCAN", "starting_structure": "a calculated one from the Materials Project"}, "ground_state": {"method": "r²SCAN", "program": "dft", "energy_above_hull_meV_per_atom": 67, "magnetic_order": "none"}, "notes_on_the_results": {"notes": ["Two bands meet at the valence top.", "The remaining notes are on the crystal's structure and ground state.", "Learned potentials relaxed some other structures of this formula and put them higher, and DFT didn't calculate them, so one may still be lower."]}, "run_times": {"this_property": ["r²SCAN single point with band energies, 5 runs (26 atoms, 48 k-points): from 9 s (bands at 24 k-points) to 66 s (bands at 320 k-points) on 16 vCPUs (AMD EPYC), summing to 2.6 min.", "BoltzTraP2, band interpolation and Boltzmann transport (26 atoms, 8 bands, 147 irreducible k-points): 6 s on 4 vCPUs (AMD EPYC).", "Together these used 42 vCPU-minutes."]}}